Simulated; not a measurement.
{"material": "amorphous As₁₉Ge₁₀Se₅₀Te₂₁", "family": "selector and phase-change alloys", "design": {"base": "Se", "second": "As", "second_percent": 19, "third": "Ge", "third_percent": 10, "fourth": "Te", "fourth_percent": 21}, "nominal_atomic_percent": {"As": 19.0, "Ge": 10.0, "Se": 50.0, "Te": 21.0}, "method": "One cell of this glass, which learned potentials quenched from the melt and DFT then relaxed. One cell's values scatter about the glass's. The melts were cooled under a load, which was chosen to bring six trial glasses near their measured densities. So fast a quench leaves more disorder than a real glass has, and the composition may really crystallise or unmix. VASP then calculated the cells in r²SCAN+rVV10 at one k-point, without spin. A cell counts as relaxed if no force is over 0.15 eV/Å. A learned potential proposes how the ions follow a strain or a field, and directions in which it slides are pinned. That can leave one cell's modulus a fifth too high. The moduli are Voigt's averages, an upper bound. Neighbours are counted within 0.4 Å of the sum of their covalent radii but not across four-membered rings, and their means are over the atoms. The mean bond length averages each kind of bond's median. The formation energy is from the elements' crystals and molecules, whose runs had their own cutoff and k-meshes, with no correction. The electrons' responses are plain r²SCAN's. The spectrum is of independent electrons on a finer mesh, with the empty bands raised by HSE06's shift. Tauc's line is fitted where α is 100,000 to 400,000 per cm. The index is at 1550 nm, from that spectrum alone. The index leaves out the defects' absorption, below the Tauc gap or under 0.25 eV in r²SCAN. A nearly gapless cell's index can be a fifth from the others'.", "check_against_measurements": {"summary": "Against measurements on chalcogenide films and glasses, this method's mean error, and its root-mean-square error in a change, were: density 3% low and 4% (32 cases, and 1 with no value); Young's modulus 14% low and 20% (32 cases); index 7% high and 11% (18 cases); dielectric constant κ 4% high and 24% (8 cases, and 2 with no value); Tauc gap 22% low and 29% (27 cases). Over amorphous materials of all sorts, they were 1% high and 2% for 50 bond lengths, and 1% high and 13% for 53 coordination numbers. Between like materials the Tauc gap did no better than predicting no change. There were too few cases to judge dielectric constant κ. No formation energy or thermal conductivity was compared.", "properties": {"density": {"bar": "met", "least_change_taken_as_resolved": "10%"}, "Young's modulus": {"bar": "missed, with an error in a change of 20%, against a bar of 13% and 44% for predicting no change", "least_change_taken_as_resolved": "22%"}, "refractive index": {"bar": "missed, with an error in a change of 11%, against a bar of 3.5% and 22% for predicting no change", "least_change_taken_as_resolved": "13%"}, "mean bond length": {"bar": "missed, with an error in a change of 2.7% among films, against a bar of 2% and 22% for predicting no change", "least_change_taken_as_resolved": "4%"}, "mean coordination number": {"bar": "missed, with an error in a change of 13% (15% among films), against a bar of 10% and 69% for predicting no change", "least_change_taken_as_resolved": "17%"}}, "failed": {"Tauc gap, between like materials": "an error in a change of 29%, against a bar of 9% and 24% for predicting no change"}}, "atoms_in_the_cell": {"As": 20, "Ge": 10, "Se": 51, "Te": 21}, "density_g_per_cm3": 4.535, "youngs_modulus_gpa": 15.646, "mean_coordination": 2.431, "mean_bond_length_angstrom": 2.48, "formation_energy_ev_per_atom": -0.038, "static_dielectric_constant": 13.594, "refractive_index": 3.0, "tauc_gap_ev": 1.143, "bulk_modulus_gpa": 12.563, "shear_modulus_gpa": 6.053, "electronic_dielectric_constant": 8.624, "hse06_gap_between_levels_at_gamma_ev": 1.308, "failures": [], "structure_from_the_learned_potential": {"cubic_cell_side_angstrom": 14.785, "positions_angstrom": {"As": [[4.82, 10.035, 1.191], [1.411, 7.941, 4.289], [9.209, 13.174, 5.897], [5.554, 13.279, 1.618], [12.788, 5.563, 4.26], [8.931, 9.344, 12.727], [9.049, 4.508, 4.125], [8.633, 4.248, 9.776], [12.471, 8.688, 2.832], [13.12, 4.003, 11.515], [11.527, 2.891, 8.068], [14.57, 8.854, 9.984], [4.529, 10.662, 5.857], [14.621, 12.27, 11.184], [11.578, 13.711, 11.136], [12.004, 11.522, 5.157], [8.552, 12.653, 11.919], [3.232, 1.16, 0.911], [0.666, 5.31, 9.135], [1.168, 10.502, 7.027]], "Ge": [[4.383, 3.824, 5.162], [4.659, 7.511, 4.703], [1.374, 3.975, 5.823], [14.613, 2.694, 14.287], [6.182, 11.528, 8.424], [7.538, 8.482, 10.129], [0.283, 1.746, 3.002], [5.928, 4.305, 11.971], [5.832, 1.744, 2.288], [7.189, 5.217, 0.823]], "Se": [[10.673, 12.5, 13.039], [13.211, 5.781, 9.831], [3.383, 13.539, 9.238], [10.541, 2.85, 10.278], [12.603, 11.885, 9.894], [8.432, 3.809, 7.377], [1.249, 0.782, 14.253], [3.309, 7.899, 2.743], [9.218, 4.337, 1.688], [0.486, 12.853, 7.12], [0.036, 5.672, 6.807], [9.715, 7.896, 10.95], [8.22, 10.443, 8.935], [6.179, 12.426, 6.21], [3.226, 3.506, 7.244], [13.942, 9.368, 7.652], [7.155, 7.566, 1.312], [2.899, 7.629, 6.27], [1.689, 7.413, 9.791], [0.891, 10.297, 4.595], [7.373, 14.322, 13.216], [13.165, 0.46, 2.504], [11.635, 5.07, 13.116], [5.677, 13.42, 9.792], [0.44, 4.461, 12.748], [12.035, 6.46, 2.172], [9.437, 13.85, 10.011], [12.76, 0.846, 8.489], [6.935, 2.694, 10.543], [9.614, 1.791, 7.073], [3.964, 11.758, 2.654], [2.533, 4.473, 3.81], [0.082, 3.702, 1.644], [11.576, 13.736, 5.96], [6.262, 9.202, 4.955], [11.304, 3.701, 4.391], [1.365, 10.628, 10.298], [5.494, 1.821, 4.726], [4.42, 10.014, 8.208], [6.604, 11.528, 0.338], [4.15, 14.037, 14.567], [6.598, 9.008, 12.268], [11.829, 12.15, 2.769], [14.599, 2.252, 5.289], [5.985, 5.577, 5.103], [14.068, 11.233, 13.309], [5.262, 4.122, 1.536], [2.188, 0.308, 2.991], [9.719, 10.837, 5.54], [4.732, 5.972, 10.721], [7.734, 5.197, 13.248]], "Te": [[14.739, 9.18, 1.525], [3.588, 1.493, 10.955], [3.166, 9.915, 13.881], [2.84, 13.626, 6.641], [0.128, 7.062, 14.502], [0.375, 1.698, 8.481], [9.486, 7.684, 0.088], [12.635, 1.388, 13.247], [6.234, 6.61, 8.798], [3.97, 3.189, 13.197], [1.586, 12.167, 14.08], [10.605, 1.09, 0.551], [14.289, 12.935, 2.722], [10.687, 9.989, 1.349], [11.498, 7.064, 6.042], [8.591, 1.278, 2.797], [12.507, 7.452, 13.169], [8.734, 1.663, 13.39], [9.222, 7.132, 4.6], [8.487, 13.352, 3.343], [0.894, 1.07, 11.18]]}}, "structure_relaxed_by_dft": {"cubic_cell_side_angstrom": 14.844, "positions_angstrom": {"As": [[4.544, 9.838, 1.546], [1.072, 7.794, 4.521], [8.636, 13.788, 5.061], [5.319, 13.077, 2.292], [12.787, 5.574, 4.287], [8.932, 9.955, 12.989], [8.981, 4.717, 4.309], [8.995, 4.41, 9.989], [12.472, 8.72, 2.918], [13.112, 3.928, 11.654], [11.534, 2.694, 8.019], [14.805, 8.493, 10.245], [4.286, 10.567, 5.697], [0.343, 12.084, 11.094], [12.27, 13.672, 11.025], [11.648, 12.395, 5.783], [9.267, 12.503, 11.84], [3.427, 1.277, 1.057], [0.496, 4.988, 9.156], [1.153, 10.283, 7.253]], "Ge": [[4.238, 3.758, 5.296], [4.364, 7.402, 4.686], [1.149, 3.712, 5.78], [0.034, 2.635, 14.263], [6.219, 11.57, 8.081], [7.794, 8.964, 10.227], [0.247, 1.57, 2.868], [5.981, 4.471, 12.041], [5.707, 2.068, 2.351], [7.095, 5.428, 0.884]], "Se": [[11.324, 12.64, 13.047], [13.181, 5.708, 9.884], [3.458, 13.535, 9.066], [10.663, 2.685, 10.301], [13.089, 11.688, 9.888], [8.767, 4.224, 7.559], [1.564, 0.835, 14.132], [2.847, 7.739, 2.83], [9.116, 4.656, 1.858], [0.478, 12.653, 7.48], [14.687, 5.405, 6.827], [10.007, 8.789, 11.184], [8.353, 10.693, 8.671], [5.948, 12.371, 5.825], [2.96, 3.214, 7.262], [14.066, 9.025, 7.973], [7.097, 7.807, 1.227], [2.695, 7.531, 6.36], [1.75, 6.927, 9.877], [0.532, 10.132, 4.882], [7.774, 13.884, 13.161], [13.527, 0.068, 1.986], [11.655, 5.069, 13.267], [5.782, 13.555, 9.338], [0.446, 4.476, 12.774], [12.052, 6.483, 2.194], [10.104, 13.832, 9.991], [12.678, 0.536, 8.216], [7.047, 3.043, 10.474], [9.394, 1.984, 7.153], [3.406, 11.542, 2.779], [2.431, 4.308, 3.861], [14.822, 3.568, 1.605], [10.887, 14.661, 5.474], [5.975, 9.117, 4.694], [11.197, 3.773, 4.425], [1.68, 10.184, 10.456], [5.622, 1.946, 4.81], [4.51, 10.004, 8.133], [6.498, 11.351, 1.162], [4.603, 14.188, 0.213], [6.681, 9.528, 12.265], [12.215, 11.912, 3.474], [14.39, 2.073, 5.096], [5.762, 5.584, 5.295], [14.445, 11.483, 13.328], [5.12, 4.416, 1.588], [2.338, 0.406, 3.068], [9.411, 11.529, 5.449], [5.026, 6.347, 10.869], [7.83, 5.039, 13.47]], "Te": [[14.662, 9.257, 1.504], [3.638, 1.437, 10.845], [3.29, 9.886, 14.047], [2.676, 13.481, 6.542], [0.088, 7.019, 14.698], [0.246, 1.349, 8.334], [9.476, 7.91, 0.104], [12.873, 1.259, 13.349], [6.687, 6.902, 9.057], [4.041, 3.12, 13.101], [1.908, 12.277, 14.12], [10.6, 1.563, 0.254], [14.547, 12.85, 3.139], [10.576, 10.001, 1.509], [11.63, 7.119, 6.114], [8.452, 1.673, 2.415], [12.619, 7.405, 13.201], [8.679, 1.408, 13.147], [9.292, 7.326, 4.772], [8.518, 13.741, 2.438], [0.932, 0.993, 11.085]]}}, "run_times": ["melt and quench on a learned NEP in LAMMPS, and an anneal on PET-MAD-S 1.6, 6 runs (98 to 102 atoms): 708 to 998 s each on 4 vCPUs (AMD EPYC, Intel Xeon).", "r²SCAN+rVV10 relaxation in VASP, 6 runs (98 to 102 atoms): 731 to 2,361 s each on 16 vCPUs (AMD EPYC, Intel Xeon).", "r²SCAN response to a field in VASP, 4 runs (98 to 102 atoms): 1,142 to 2,662 s each on 16 vCPUs (AMD EPYC, Intel Xeon).", "r²SCAN+rVV10 force constants in VASP, 4 runs (98 to 102 atoms): 395 to 820 s each on 16 vCPUs (AMD EPYC, Intel Xeon).", "r²SCAN+rVV10 elastic constants in VASP, 6 runs (98 to 102 atoms): 688 to 2,914 s each on 16 vCPUs (AMD EPYC, Intel Xeon).", "HSE06 levels in VASP, 4 runs (98 to 102 atoms): 161 to 233 s each on 16 vCPUs (AMD EPYC, Intel Xeon).", "r²SCAN optical spectrum in VASP, 4 runs (98 to 102 atoms): 484 to 1,137 s each on 16 vCPUs (AMD EPYC, Intel Xeon)."]}